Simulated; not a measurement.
{"formula": "LiLaNpO5", "space_group": "C2/c", "property": "refractive index and optical absorption", "method": {"name": "r²SCAN by independent particles, moved to HSE06's gap, without excitons, local fields, phonons or spin–orbit coupling", "program": "dft", "known_error": "We have no test on magnets, and in our tests on 54 other crystals with direct gaps over 1.2 eV, it missed the refractive index measured below the gap by 3% on average."}, "notes": ["In a magnet one shift for all transitions is crude, and those within an ion's own shell, which colour many such crystals, are missing. With Np, spin–orbit coupling could lower the edge by anything from almost nothing to about 1.2 eV, and no value from this spectrum is corrected for that. If p, d or f levels of Np form a band edge, spin–orbit coupling mixes them, which can brighten a weak or forbidden transition, though not one that parity forbids, and can shrink the spread between polarisations. r²SCAN misplaces the f levels of La and Np, so the transitions from or to them are unreliable.", "Spin–orbit coupling, which is left out, splits a partly filled f shell, and may change the gap and this spectrum markedly.", "The onsets share the error of HSE06's gap. We have no test on such magnets, and in our tests on four magnetic dioxides of actinides HSE06 missed the measured gap by 0.3 eV on average.", "The remaining notes are on the crystal's structure and ground state.", "A partly filled 5f shell has several states in r²SCAN, and a calculation can end in one that is up to 0.1 eV per atom above the lowest, with another gap and another ranking of the magnetic orders.", "The ground state's moments on neptunium are the spins alone, without the orbital moments that spin–orbit coupling brings. The real moments on neptunium, and their order, may be quite different, or they may vanish.", "r²SCAN puts the filled 5f levels of neptunium too high and the empty ones too low, so the real gap may be much wider than r²SCAN's, as it was by 1.5 to 2 eV in our tests of three dioxides.", "With spin–orbit coupling a gap in r²SCAN is usually too narrow, so it needn't be nearer the real one than the gap without.", "r²SCAN can choose the wrong magnetic order, or give one to a crystal that really has none."], "caution": "Some of these results are doubtful; see the notes after them.", "values": {"refractive_index_at_long_wavelengths": 1.99, "electronic_permittivity": 3.96, "refractive_index_at_589_nm": 2.04, "refractive_index_at_589_nm_by_polarisation": {"at 58° from a": 1.94, "along b": 2.05, "at 31° from c": 2.11}, "birefringence_at_long_wavelengths": 0.17, "birefringence_at_589_nm": 0.174, "abbe_number": 31, "onset_of_direct_absorption_at_1_per_μm_eV": 4.25, "onset_above_band_gap_eV": 0.45, "onset_of_direct_absorption_at_10_per_μm_eV": 5.08, "direct_absorption_at_589_nm_per_μm": 0, "efficiency_of_an_ideal_solar_cell_0.5_μm_thick_by_direct_absorption_percent": 0.0}, "structure": {"cell": {"a": 6.857, "b": 9.507, "c": 8.07, "beta": 116.94}, "sites": [["Li", "4e", 0, 0.0631, 0.25], ["La", "4e", 0, 0.4165, 0.25], ["Np", "4c", 0.25, 0.25, 0], ["O", "4e", 0, 0.6646, 0.25], ["O", "8f", 0.027, 0.2057, 0.0845], ["O", "8f", 0.2431, 0.4485, 0.0975]], "relaxed_in": "r²SCAN", "starting_structure": "a calculated one from the Alexandria database"}, "ground_state": {"method": "r²SCAN", "program": "dft", "energy_above_hull_meV_per_atom": 39, "magnetic_order": "antiferromagnetic"}, "notes_on_the_results": {"notes": ["Every transition is moved up by 1.88 eV, which makes the least direct gap 3.85 eV, as in HSE06. The band gap in HSE06 is 3.80 eV, and without phonons nothing is absorbed between the two.", "The transition across r²SCAN's least direct gap, at Γ, is forbidden or nearly so: its Kane energy 2|p|²/m is under 0.01 eV. No transition at that point up to 3.0 eV higher has a mean Kane energy of 1 eV.", "Direct absorption that is under 1 per μm, but can still matter in a thick piece, begins at the least direct gap of 3.85 eV.", "Some polarisation reaches 1 per μm at 3.97 eV, but from 4.49 to 4.64 eV none does, and only at 4.79 eV do they all. The first polarisation lies at 48° from c and the last at 28° from c, 76° apart. In between, the strongest absorption falls back to 0.64 per μm, at 4.56 eV.", "Up to 11 eV, the mean ε₂, smoothed by 0.1 eV, has peaks of 3.5 at 5.8 eV and 5.1 at 8.0 eV.", "A weaker band lies below the main absorption, and the onset at 1 per μm may be either's."]}, "run_times": {"this_property": ["HSE06 single point with band energies, 2 runs (16 atoms, 30 k-points, spin-polarised): 7.4 min (bands at 9 k-points) and 11 min (bands at 6 k-points) on 16 vCPUs (Intel Xeon).", "PBEsol+U single point, 2 runs (16 atoms, 12 k-points, spin-polarised): 16 to 23 s each on 4 vCPUs (Intel Xeon).", "PBEsol+U search for the lowest filling of the orbitals (16 atoms, 12 k-points, spin-polarised, light settings): 41 s on 4 vCPUs (Intel Xeon).", "r²SCAN single point with independent-particle optics, 2 runs (16 atoms, 180 k-points, spin-polarised): 1.9 min (1 k-point for the optics, 72 empty bands) and 10 min (98 empty bands, k·p interpolation between the k-points) on 16 vCPUs.", "Together these used 8.3 vCPU-hours."]}}